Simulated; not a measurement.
{"formula": "NiMoO4", "space_group": "P2_1/c", "property": "electric field gradients and quadrupole couplings", "method": {"name": "r²SCAN+U (U = 2.4 eV on Ni and 2.7 eV on Mo)", "program": "our DFT code", "known_error": "In our tests on 74 crystals, none a known magnet or with a U, 83 quadrupole couplings lay typically 10% from the measured ones, but small ones can be far off, and in four salts with nearly degenerate d orbitals Fe's Mössbauer splittings were mostly 1.6 to 3 times too large."}, "notes": ["The gradients are for atoms at rest. Vzz is the tensor's principal value of largest size. A coupling is the size of eQVzz/h, for the isotope's tabulated quadrupole moment Q (Stone, IAEA, INDC(NDS)-0833, 2021). A site's number counts its element's sites in the structure's order.", "The gradient at Ni is less sure than the known error says. In our repeats of gradients over 0.3 × 10²¹ V/m² that passed our other checks, our DFT code's and VASP's sizes differed by over a quarter at 17 of 48 sites of Ni and 12 of 44 of Ir, against 4% of all others.", "The gradients are those of the magnetic state, whose order, uneven filling of the orbitals or slight distortion can give a site a gradient or an asymmetry that the structure's symmetry forbids. Where it makes a site's atoms differ, the largest is given. An NQR line leaves out the hyperfine field of that order, which would split it.", "The remaining notes are on the crystal's structure and ground state.", "In our tests on oxides of divalent Mn or Ni, the gap in r²SCAN with a U was mostly too narrow, by up to 1.8 eV.", "r²SCAN+U can choose the wrong magnetic order, or give one to a crystal that really has none."], "structure": {"cell": {"a": 5.32, "b": 8.564, "c": 7.988, "beta": 123.09}, "sites": [["Ni", "4e", 0.173, 0.0509, 0.4003], ["Mo", "4e", 0.3414, 0.6803, 0.5982], ["O", "4e", 0.1069, 0.6498, 0.0326], ["O", "4e", 0.176, 0.5551, 0.391], ["O", "4e", 0.3162, 0.2479, 0.8504], ["O", "4e", 0.413, 0.5785, 0.8188]], "relaxed_in": "r²SCAN+U (U = 2.4 eV on Ni and 2.7 eV on Mo)", "starting_structure": "a calculated one from the Alexandria database"}, "values": {"sites": {"Ni": {"Vzz_1e21_V_per_m2": -1.56, "asymmetry": 0.41, "isotope": "61Ni", "quadrupole_coupling_size_MHz": 6.09, "highest_NQR_line_MHz": 3.13}, "Mo": {"Vzz_1e21_V_per_m2": 6.41, "asymmetry": 0.45, "isotope": "95Mo", "quadrupole_coupling_size_MHz": 3.41, "highest_NQR_line_MHz": 0.987}, "O1": {"Vzz_1e21_V_per_m2": -4.27, "asymmetry": 0.62, "Vzz_axis": "at 88° to its shortest bond (to Mo)", "isotope": "17O", "quadrupole_coupling_size_MHz": 2.64, "highest_NQR_line_MHz": 0.744}, "O2": {"Vzz_1e21_V_per_m2": 3.69, "asymmetry": 0.29, "Vzz_axis": "at 20° to its shortest bond (to Mo)", "isotope": "17O", "quadrupole_coupling_size_MHz": 2.28, "highest_NQR_line_MHz": 0.674}, "O3": {"Vzz_1e21_V_per_m2": 3.63, "asymmetry": 0.36, "Vzz_axis": "at 23° to its shortest bond (to Mo)", "isotope": "17O", "quadrupole_coupling_size_MHz": 2.25, "highest_NQR_line_MHz": 0.659}, "O4": {"Vzz_1e21_V_per_m2": 4.09, "asymmetry": 0.76, "Vzz_axis": "towards a neighbouring Mo", "isotope": "17O", "quadrupole_coupling_size_MHz": 2.53, "highest_NQR_line_MHz": 0.696}}}, "ground_state": {"method": "r²SCAN+U", "program": "our DFT code", "energy_above_hull_meV_per_atom": 30, "magnetic_order": "antiferromagnetic"}, "notes_on_the_results": {"notes": ["By Löwdin's projections, O1's p orbital along the axis of Vzz holds 1.71 electrons, and the two across it 1.63 each on average; O2's p orbital along the axis of Vzz holds 1.55 electrons, and the two across it 1.65 each on average; O4's p orbital along the axis of Vzz holds 1.58 electrons, and the two across it 1.71 each on average. These counts move charge from anions to cations, so they compare only between sites with like neighbours, and to about 0.03 electron. In our tests an imbalance of under 0.2 electron followed the gradient poorly.", "The remaining notes are on the crystal's structure and ground state.", "The crystal lies 30 meV per atom above another structure of this formula, one from the Materials Project in space group P2/c."]}, "run_times": {"this_property": ["Our DFT code, r²SCAN+U single point with electric field gradients (48 atoms, 60 k-points, spin-polarised): 3.0 min on 16 vCPUs (AMD EPYC).", "Our DFT code, r²SCAN+U single point (48 atoms, 60 k-points, spin-polarised): 3.6 min on 16 vCPUs (AMD EPYC).", "Together these used 1.8 vCPU-hours."]}}